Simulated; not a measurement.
{"series": "Core levels of the products of the adsorption of CH2 on hydroxylated crystalline oxides", "what_changes": "the oxide", "about": "These values are gathered from the members' own records, and the series may have further members that aren't given here. A pair of members is compared in the methods that have both. The methods disagree on it if two put it in opposite orders, each by more than any stated margin, and it's otherwise too close to tell if one is within that margin. Signs are counted likewise. A percentage is null where the mean size is within the margin. Agreement between methods doesn't show that they're right.", "quantities": [{"quantity": "C 1s binding energy from the clean face's vacuum level, in eV", "methods_and_checks": ["Plane-wave PAW DFT in VASP 6.6.1, as the difference of total energies with and without a core hole, corrected on a surface for the hole's periodic images. Each functional takes the same structure, which r²SCAN+rVV10 in our DFT code relaxed, mostly from a learned potential's proposal. Each element's binding energies are tied to one measured line, so the functionals' agreement on their size shows little, and it's their changes between members that test them. The runs have a frozen core, and on our test molecules r²SCAN's 2p shifts of Al, Si, P and S were on average 6 to 7% larger than all-electron PySCF's, by up to 0.6 eV, and some metals' were off by as large a share or more. A small shift whose initial- and final-state parts nearly cancel can be off by a larger one. A member with unlike atoms of an element gives the sort that its note names. Unless the quantity names an element, that atom can be of another element from one member to the next, as the one that binds comes first. Outside metals each face has its own zero, its vacuum level, so a change of binding energy between faces includes that of their potentials, and spectra wouldn't show it as it stands. Members can differ in their site and coverage, and their own records have the known errors."], "members": [{"member": "hydroxylated α-Al₂O₃(0001), with 15.3 bridging OH per nm²", "note": "1s of C in CH3, bonded to 3 H, and to O of the surface", "r²SCAN": 290.3, "HSE06": 290.3, "PBEsol": 290.22}, {"member": "α-cristobalite SiO₂(101) with 4.9 single silanols per nm²", "note": "1s of C in CH3, bonded to 3 H, and to O of the surface; its sort is unchecked against measurements", "r²SCAN": 292.38, "HSE06": 292.41, "PBEsol": 292.27}, {"member": "hydroxylated monoclinic HfO₂(-111), with 2.3 terminal OH and 2.3 bridging OH per nm²", "note": "1s of C in CH3, bonded to 3 H, and to O of the surface; its sort is unchecked against measurements", "r²SCAN": 290.96, "HSE06": 290.99, "PBEsol": 290.9}], "agreement": {"margin": 0.1, "all methods": {"on_each_member's_sign": {"agree": 3, "disagree": 0}, "on_each_pair's_order": {"agree": 3, "disagree": 0}}, "HSE06 against r²SCAN": {"on_each_member's_sign": {"agree": 3, "disagree": 0}, "on_each_pair's_order": {"agree": 3, "disagree": 0}, "mean_difference": 0.02, "mean_absolute_difference_as_percent_of_the_mean_size": 0.0, "mean_absolute_difference_in_changes_between_members_as_percent_of_their_mean_size": 1.4}, "PBEsol against r²SCAN": {"on_each_member's_sign": {"agree": 3, "disagree": 0}, "on_each_pair's_order": {"agree": 3, "disagree": 0}, "mean_difference": -0.0833, "mean_absolute_difference_as_percent_of_the_mean_size": 0.0, "mean_absolute_difference_in_changes_between_members_as_percent_of_their_mean_size": 2.4}}}, {"quantity": "shift from the substrate's own line, of a surface atom that the species has changed, in eV", "methods_and_checks": ["Plane-wave PAW DFT in VASP 6.6.1, as the difference of total energies with and without a core hole, corrected on a surface for the hole's periodic images. Each functional takes the same structure, which r²SCAN+rVV10 in our DFT code relaxed, mostly from a learned potential's proposal. Each element's binding energies are tied to one measured line, so the functionals' agreement on their size shows little, and it's their changes between members that test them. The runs have a frozen core, and on our test molecules r²SCAN's 2p shifts of Al, Si, P and S were on average 6 to 7% larger than all-electron PySCF's, by up to 0.6 eV, and some metals' were off by as large a share or more. A small shift whose initial- and final-state parts nearly cancel can be off by a larger one. A member with unlike atoms of an element gives the sort that its note names. Unless the quantity names an element, that atom can be of another element from one member to the next, as the one that binds comes first. Outside metals each face has its own zero, its vacuum level, so a change of binding energy between faces includes that of their potentials, and spectra wouldn't show it as it stands. Members can differ in their site and coverage, and their own records have the known errors."], "members": [{"member": "hydroxylated α-Al₂O₃(0001), with 15.3 bridging OH per nm²", "note": "1s of surface O bonded to 2 Al, and to C of the species", "r²SCAN": 1.34, "HSE06": 1.35, "PBEsol": 1.34}, {"member": "α-cristobalite SiO₂(101) with 4.9 single silanols per nm²", "note": "1s of surface O bonded to Si, and to C of the species; its sort is unchecked against measurements", "r²SCAN": 0.28, "HSE06": 0.29, "PBEsol": 0.35}, {"member": "hydroxylated monoclinic HfO₂(-111), with 2.3 terminal OH and 2.3 bridging OH per nm²", "note": "1s of surface O bonded to Hf, and to C of the species; its sort is unchecked against measurements", "r²SCAN": 0.63, "HSE06": 0.61, "PBEsol": 0.64}], "agreement": {"margin": 0.1, "all methods": {"on_each_member's_sign": {"agree": 3, "disagree": 0}, "on_each_pair's_order": {"agree": 3, "disagree": 0}}, "HSE06 against r²SCAN": {"on_each_member's_sign": {"agree": 3, "disagree": 0}, "on_each_pair's_order": {"agree": 3, "disagree": 0}, "mean_difference": 0.0, "mean_absolute_difference_as_percent_of_the_mean_size": 1.8, "mean_absolute_difference_in_changes_between_members_as_percent_of_their_mean_size": 2.8}, "PBEsol against r²SCAN": {"on_each_member's_sign": {"agree": 3, "disagree": 0}, "on_each_pair's_order": {"agree": 3, "disagree": 0}, "mean_difference": 0.0267, "mean_absolute_difference_as_percent_of_the_mean_size": 3.6, "mean_absolute_difference_in_changes_between_members_as_percent_of_their_mean_size": 6.6}}}]}